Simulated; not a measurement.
{"formula": "Li2CuPa2S6", "space_group": "C2/m", "property": "effective masses", "method": {"name": "r²SCAN without spin–orbit coupling or phonons, as the bare bands' conductivity masses, averaged over each edge's carriers at 300 K", "program": "The DFT code and BoltzTraP2 26.3.1"}, "notes": ["A carrier's mass is the harmonic mean over directions.", "The distance to the next band is the least at one k-point, among the states within 0.1 eV of the edge.", "The moments are held in their order, which a real crystal may have lost at 300 K. Another order, even of nearly the same energy, can halve or double a heavy mass.", "Values are capped at 50 mₑ. A heavier mass is only rough, and the interpolation's noise can make it far too light.", "In reality an actinide's 5f bands are much changed by spin–orbit coupling and by correlation, which are left out, so the figures for any edge that is made of them are only a rough guide.", "The remaining notes are on the crystal's structure and ground state.", "Few compounds of Pa have been made, so a missing competing phase is likelier than usual.", "A partly filled 5f shell has several states in r²SCAN, and a calculation can end in one that is up to 0.1 eV per atom above the lowest, with another gap and another ranking of the magnetic orders.", "r²SCAN puts the filled 5f levels of protactinium too high and the empty ones too low, so the real gap may be much wider than r²SCAN's.", "The ground state's two gaps alone don't show whether spin–orbit coupling has inverted the bands.", "With spin–orbit coupling a gap in r²SCAN is usually too narrow, unless the bands are inverted, so it needn't be nearer the real one than the gap without.", "r²SCAN can choose the wrong magnetic order, or give one to a crystal that really has none."], "caution": "Some of these results are doubtful; see the notes after them.", "structure": {"cell": {"a": 6.522, "b": 12.21, "c": 6.413, "beta": 107.08}, "sites": [["Li", "4g", 0, 0.1608, 0], ["Cu", "2c", 0, 0, 0.5], ["Pa", "4h", 0, 0.3442, 0.5], ["S", "4i", 0.2192, 0, 0.2801], ["S", "8j", 0.2477, 0.1884, 0.7482]], "relaxed_in": "r²SCAN", "starting_structure": "a calculated one from the Alexandria database"}, "values": {"electron_mass_mₑ": 7.9, "electron_masses_by_direction_mₑ": {"at 6° from a": 4.5, "at 6° from the normal to the ab plane": 10, "along b": 16}, "electron_density_of_states_mass_mₑ": 9.0, "effective_density_of_conduction_states_at_300_K_per_cm3": 6.8e+20, "distance_to_the_next_conduction_band_of_its_spin_eV": 0.0, "hole_mass_mₑ": "over 50", "hole_masses_by_direction_mₑ": {"at 7° from the normal to the bc plane": 39, "along b": "over 50", "at 7° from c": "over 50"}, "hole_density_of_states_mass_mₑ": 19, "effective_density_of_valence_states_at_300_K_per_cm3": 2.2e+21, "distance_to_the_next_valence_band_of_its_spin_eV": 0.74}, "ground_state": {"method": "r²SCAN", "program": "dft", "energy_above_hull_meV_per_atom": 82, "magnetic_order": "antiferromagnetic"}, "notes_on_the_results": {"notes": ["Holes: 39.4 mₑ at 7° from the normal to the bc plane, 270 along b and 310 at 7° from c, with a harmonic mean of 93. Their density-of-states mass, with all bands and valleys, is 19.5 mₑ. At the edge's own wavevector, the next band of its spin lies 0.94 eV lower. Among the states within 0.1 eV of the edge, that vertical distance falls to about 0.74 eV.", "The gap of these bands, 0.55 eV, is well under HSE06's, 1.30, so their edges may be other states than the real ones, or have other shapes.", "The magnetic cell is twice as large as the crystal's primitive cell. That folds the bands, so the next band can be the same one, brought from another wavevector.", "The remaining notes are on the crystal's structure and ground state.", "The ground state's moments on protactinium are the spins alone, without the orbital moments that spin–orbit coupling brings. The real moments on protactinium, and their order, may be quite different, or they may vanish.", "Against the structure on which the magnetic orders were first compared, the lowest one's relaxation strains the crystal by up to 2.0% and shifts atoms by up to 0.09 Å."], "on_the_method": {"known_error": "We have no test on magnets or on bands as narrow as its electrons' and holes', whose masses depend strongly on the functional, and whose real carriers often hop as small polarons."}}, "run_times": {"this_property": ["r²SCAN single point with band energies, 6 runs (22 atoms, 90 k-points, spin-polarised): from 25 s (bands at 2 k-points) to 2.5 min (bands at 320 k-points) on 16 vCPUs, summing to 7.3 min.", "BoltzTraP2, band interpolation and Boltzmann transport (22 atoms, 28 bands, 342 irreducible k-points): 8 s on 4 vCPUs (AMD EPYC).", "Together these used 2.0 vCPU-hours."]}}